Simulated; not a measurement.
{"formula": "Nb3O7F", "space_group": "Pnma", "property": "band gap", "method": {"name": "HSE06, without phonons or spin–orbit coupling, but for the values that name the coupling", "program": "dft", "known_error": "In our tests on 25 oxides of early transition metals to which it gave 2 to 4 eV, HSE06 missed the measured gap, mostly an edge of absorption, by 0.4 eV on average, and was usually too wide."}, "notes": ["HSE06's band edges were sought on its k-mesh, at points where the ground state's bands lie at or near their edges, and where its own levels pointed to a narrower gap. So a place that symmetry doesn't fix is usually taken from those bands, and is only rough.", "Coordinates of k are in the reciprocal axes of the conventional cell."], "caution": "The crystal's structure or ground state is in some doubt; see the notes after the results.", "structure": {"cell": {"a": 15.712, "b": 10.428, "c": 3.798}, "sites": [["Nb", "4c", 0.0415, 0.25, 0.0326], ["Nb", "8d", 0.1652, 0.5542, 0.0008], ["O", "4c", 0.0287, 0.25, 0.5109], ["O", "8d", 0.0616, 0.6236, 0.9957], ["O", "8d", 0.1231, 0.1134, 0.0054], ["O", "8d", 0.2026, 0.5482, 0.5018], ["F", "4c", 0.2883, 0.25, 0.5037]], "relaxed_in": "r²SCAN", "starting_structure": "a calculated one from the Alexandria database"}, "values": {"band_gap_eV": 3.82, "gap_type": "indirect", "valence_top_at": "near k = (0, 0, 0.45)", "conduction_bottom_at": "Γ", "least_direct_gap_eV": 3.9, "least_direct_gap_at": "Γ", "band_gap_with_spin_orbit_eV": 3.81}, "measured": ["Measured on Nb3O7F (Cmmm): band gap 3.39 eV (powder, UV-Vis diffuse reflectance)."], "ground_state": {"method": "r²SCAN", "program": "dft", "energy_above_hull_meV_per_atom": 28, "band_gap_eV": 2.87, "magnetic_order": "none"}, "notes_on_the_results": {"notes": ["The gap with spin–orbit coupling is HSE06's, less the 0.01 eV that the coupling takes from the gap in r²SCAN on this structure.", "The remaining notes are on the crystal's structure and ground state.", "Another structure of this formula, one built by analogy with a form of Np₃O₇F, in space group Cm, lies 26 meV per atom below the crystal."]}, "run_times": {"this_property": ["HSE06 single point with band energies (44 atoms, 24 k-points, bands at 6 k-points): 40 s on 32 vCPUs (AMD EPYC).", "r²SCAN+SOC single point with band energies (44 atoms, 20 k-points, with a search for the band edges over many further k-points): 34 s on 16 vCPUs (AMD EPYC).", "Together these used 30 vCPU-minutes.", "Of these, the runs added for a study of the band edges with spin–orbit coupling (methods run: r²SCAN+SOC) used 9.1 vCPU-minutes.", "A calculation may also rest on runs that weren't added for it."]}}